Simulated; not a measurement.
{"formula": "BiInSe3", "space_group": "Cmc2_1", "property": "point defect", "of": {"defect": "Bi vacancy"}, "method": {"name": "HSE06 supercell at one k-point, with the atoms held where r²SCAN+rVV10 left them after a search in PBEsol, and corrected for its size", "program": "VASP 6.6.1, with our DFT code for the band gap and the permittivities, and pydefect 0.10.1 for the correction"}, "notes": ["Charges from +3 to −3 were calculated, in a supercell of 50 atoms whose images lie 10.6 Å apart. There, at one mean-value k-point, away from Γ, VASP relaxed 54 defect structures with PBEsol, and then, with r²SCAN+rVV10, the best at each charge that the defect held. A relaxation stops, often at its first step in the second functional, once it is predicted to gain under 4 meV more in the first or 8 meV in the second, and that gain is counted. One that runs out of steps may have up to 50 meV left. The size correction (after Kumagai and Oba) uses a static permittivity taken as 11 to 32 by axis. In our DFT code's perturbation theory with r²SCAN a polar vibration is too near zero in frequency to fix the permittivity, and that vibration is taken as real and very soft.", "Only the nearest neighbours are listed, so longer bonds may be left out.", "The remaining notes are on the crystal's structure and ground state.", "Without spin–orbit coupling, the gap in r²SCAN+rVV10 of a compound of Pb, Bi or Po can be far wider than the real one, as it is in PbTe and Bi₂Te₃.", "With spin–orbit coupling a gap in r²SCAN+rVV10 is usually too narrow, so it needn't be nearer the real one than the gap without."], "caution": "Some of these results are doubtful; see the notes after them.", "structure": {"cell": {"a": 3.973, "b": 20.005, "c": 7.055}, "sites": [["Bi", "4a", 0, 0.1527, 0], ["In", "4a", 0, 0.3497, 0.0138], ["Se", "4a", 0, 0.0824, 0.3436], ["Se", "4a", 0, 0.2397, 0.6437], ["Se", "4a", 0, 0.4256, 0.3335]], "relaxed_in": "r²SCAN+rVV10", "starting_structure": "a calculated one from the Alexandria database"}, "values": {"host_band_gap_eV": 1.49, "stable_charges": [1, -3], "transition_levels": [{"charges": "+1/-3", "above_valence_band_eV": 0.79, "below_conduction_band_eV": 0.7}]}, "ground_state": {"method": "r²SCAN+rVV10", "program": "our DFT code", "energy_above_hull_meV_per_atom": 24, "magnetic_order": "none"}, "notes_on_the_results": {"notes": ["VASP then ran HSE06 on six of the defect's structures and on the perfect cell, with the atoms held. Those are the states that were stable in r²SCAN or might become so, and the hybrid hasn't tested any other charge. The valence-band top is the perfect cell's highest level, moved by r²SCAN's step from its k-point to the true top, and the gap of 1.5 eV is HSE06's by our DFT code. These values leave out spin–orbit coupling, which narrows the ground state's gap by 0.30 eV.", "As the Fermi level rises through the gap, the defect's charge goes from +1 to −3. (+1/−3) lies 0.79 eV above the valence-band top and 0.70 eV below the conduction-band bottom. It takes more than one electron at once (negative U), and there the charge 0 lies 0.44 eV higher, −1 lies 0.19 eV higher and −2 lies 0.45 eV higher.", "Counting from the valence-band top, the study from r²SCAN+rVV10's energies, in the same gap, has (+1/−3) at 0.67 eV.", "At a charge of −3, its 6 nearest Se (at first 2.79 to 3.10 Å away) move by up to 0.1 Å outwards and 0.4 Å inwards. At a charge of +1, one Se atom nearby moves 2.6 Å, into the empty site, and then has 2 Se at 2.43 Å.", "At a charge of −1 at least one starting structure didn't settle, or rearranged the whole cell, and is left out. At a charge of −1 or above, the vacancy's holes can bond the anions around it in many ways. So further starting structures brought those anions together, or moved one towards the empty site. The most promising new structures, if any, were also relaxed in r²SCAN+rVV10, and count where it finds them clearly lower. A still lower one isn't ruled out.", "The remaining notes are on the crystal's structure and ground state.", "Another structure of this formula, one built by analogy in space group P2_1/m, lies 22 meV per atom below the crystal."], "on_the_method": {"known_error": "This sort of defect wasn't checked systematically, but donors' levels deeper than 0.1 eV were 0.3 eV from measured ones on average, and anion vacancies' 0.5 eV."}}, "run_times": {"this_property": ["Our DFT code, r²SCAN single point, 2 runs (10 atoms): 12 s (36 k-points) and 31 s (144 k-points) on 4 vCPUs (AMD EPYC).", "Our DFT code, r²SCAN single point with band energies, 2 runs (10 atoms, 36 k-points): 19 s (bands at 15 k-points) and 38 s (bands at 66 k-points) on 4 vCPUs (AMD EPYC).", "Our DFT code, HSE06 single point with band energies (10 atoms, 80 k-points, bands at 5 k-points): 4.4 min on 16 vCPUs (AMD EPYC).", "Our DFT code, r²SCAN single point with band energies (10 atoms, 80 k-points, bands at 4 k-points): 18 s on 4 vCPUs (Intel Xeon).", "Our DFT code, r²SCAN DFPT Γ-point phonons, permittivity and Born charges with their ground state (10 atoms, 60 k-points, 270-point k-mesh for the density and further k-points of its own for the field's response): 83 s on 16 vCPUs (AMD EPYC).", "pydefect, finite-size charge corrections, 71 runs: 2 to 6 s each on 4 vCPUs, summing to 3.6 min.", "Its runs, timed or not, include those on the perfect crystal, and the semilocal search for the defect's structures."]}}